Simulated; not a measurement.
{"title": "Selective deposition: binding and first reactions of Hacac [acetylacetone (enol)] on bare Cu(111)", "notation": "A star marks what is bound to the surface. acac is acetylacetonato.", "series": [{"series": "Selective deposition: Hacac [acetylacetone (enol)] on each surface", "what_changes": "the surface"}, {"series": "Selective deposition: each inhibitor on bare Cu(111)", "what_changes": "the inhibitor"}], "method": {"slab": "The slab was cut from the bulk crystal, with 4 atomic layers. The lowest 2 are held at the bulk's places. For this record DFT relaxed all but the 32 held atoms of the slab's 64 (Cu₆₄), in a periodic cell of 10.07 by 10.07 Å at 120° (0.88 nm²) that is 27.5 Å high.", "dft": "Plane-wave PAW DFT, with a cutoff of 540 eV (around which the plane waves fade out), a 4×4 mesh of k-points shifted from Γ by 0.5 and 0.5 of a step, Gaussian smearing of 0.2 eV and a dipole correction. Each gas is one molecule in a box, at the same cutoff. Structures were converged on r²SCAN+rVV10's own forces, to 0.03 eV/Å unless a doubt says otherwise, by our optimiser, in which a learned potential only chooses the next point. Each energy is then a single point with a search for lower electronic states, magnetic ones included. The values in optB88-vdW, rev-vdW-DF2 and RPBE are such single points on r²SCAN+rVV10's structures, and not those methods' own minima or saddles. RPBE has no dispersion term, so can put a state that dispersion binds, as it does a large adsorbed molecule, far too high.", "search_for_poses": "Poses of the whole molecule were proposed by the learned potential PET-MAD-S 1.6.0 and another learned potential, from 240 starts and by brief heating. DFT relaxed 6 of the lowest. The bound state is the lowest that stayed whole, of those and of the reactions' own starts, and a lower one may exist.", "search_for_reactions": "The sorts of reaction were chosen by rule, from the molecule's groups and the face's sites. Each was searched with the potential PET-MAD (PET-MAD-S 1.6, learned from r²SCAN without spin), with D3(BJ) added, from many docked starts at a few sites of each kind and from the lowest poses, by climbing from half-made bonds and by driving them. DFT followed the likeliest paths of the likeliest sorts, going by their tops and by how firmly their products are held. A product is its own path's, and a lower one may lie at another site. A saddle has a negative curvature in DFT, and was followed down on both sides. No barrier was searched for between the gas, the bound state and a path's own start. A lower path, or another reaction altogether, may exist.", "warnings": "The optimiser's points go through the program's interface for dynamics, which can warn of a trajectory's energy whenever the search jumps to an unrelated structure. A real change of electronic state at a given structure shows against its single point, and is then listed as a doubt.", "states": "All of these are r²SCAN+rVV10's, unless a key names another method. An atom's number is its place in the cell, and a bonded neighbour is any atom within about 1.3 times the sum of the covalent radii, which at a saddle can be a mere contact. Energies count from the surface before the step, with any arriving gas far away. An imaginary wavenumber is from DFT's curvature along a direction that the optimiser's model gave, so its size is a lower limit. Where a molecule has no bound empty level, its LUMO is a state of its box. A d band's centre is taken from 10 eV below the Fermi level to 5 eV above. The dipole is the whole cell's, and is positive where its positive end is on top. Lists of vibrations hold the other atoms still, and so can give a smaller imaginary one. Positions are those of the molecule and the atoms that hold it, with the vacuum along +z."}, "known_errors": ["This method's transition states missed our check against measurements: r²SCAN+rVV10 put 18 of 19, mostly of small molecules on silicon and metals, lower against the gas than experiments do, and was off by 0.38 eV on average (76% of their mean size, or 3.7 decades in a rate at 250 °C), and rev-vdW-DF2 by 0.30 eV (59%). A second check judged r²SCAN+rVV10's mean errors by pass marks that we fixed beforehand. Its measurements are mostly of small molecules, and its desorptions mostly of weakly bound ones, near 200 K. The 55 free-energy barriers to desorption from metals were 22% off, mostly too high, which passes, but is no better than guessing one value for all (rev-vdW-DF2 was 30% off, mostly too low, and misses). Without Au and Ag r²SCAN+rVV10's error is 32%, which would miss. The 31 on bare oxides and graphite were 18% off, which passes (rev-vdW-DF2 was 29% off, and misses). The 20 prefactors of desorption were 1.5 decades off, mostly too high, which only just passes, but is no better than guessing one value for all. The 16 free-energy barriers to a first reaction on metals were 26% off, mostly too low, which misses (rev-vdW-DF2 was 26% off, mostly too low, and misses). The 14 free-energy barriers to a layer's decomposition on metals were 51% off, mostly too high, which misses, and is no better than guessing one value for all (rev-vdW-DF2 was 50% off, and misses). The worst was four times too high, in a perfect layer that left its fragments no free site, and 3 more layers gave no value. The 10 chances that a precursor reacts at a collision were 4.2 decades off, too high in 8, which misses, and is no better than guessing one value for all (rev-vdW-DF2 was 4.0 decades off, too high in 8, and misses). About half of those references are our estimates from the dose that saturates a face, whereas the calculation is for its best site. The 12 chances that H₂ or CH₄ reacts at a collision with a metal were 1.6 decades off, too high in 12, which passes (rev-vdW-DF2 was 1.0 decades off, too high in 10, and passes). The 43 full layers' densities were 27% off, which misses. On metals the outcome was right for 42 of 43 molecules that react on heating, and 18 of 27 that leave whole, which misses. Another 5 of its slowest cases hadn't ended. No rate was checked for a precursor of Mo, Ru or Hf, on a native oxide, or for any precursor on a layer.", "In r²SCAN+rVV10, 39 bound states moved by 0.02 eV on average (1% of the binding), and by 0.2 eV at most. The tops of 34 fastest reactions moved by 0.11 eV (11% of the barrier): four were lower by 0.1 to 0.5 eV, and three were higher, the worst by 0.8 and 1.2 eV. Once a slower reaction's top fell by 0.5 eV, which made it the fastest. Both searches share their potentials and their rules for sites, so they can miss the same path.", "Outside the rates, energies are electronic ones, extrapolated to no smearing, with no zero-point, thermal or entropy terms and no spin–orbit coupling. They hold for this slab and coverage, and the slab's size wasn't varied for this case.", "The face is one ideal slab, without steps, defects or impurities other than any that its description names, and it carries one such molecule in each cell.", "These are calculated steps on ideal slabs, and no forecast of whether or where a film grows, even where the methods agree. A rule that we built on such steps called 22 of 50 published cases of selective deposition rightly (44%), where always saying “no selectivity” gets 25."], "binding": {"value": {"quantity": "adsorption energy, which is negative where it binds. With its sign turned it's the barrier to desorption, if none lies in the way of adsorption", "eV": {"r²SCAN+rVV10": -0.81, "optB88-vdW": -0.69, "rev-vdW-DF2": -0.54, "RPBE": 0.59}, "agreement": "The slab's 3 methods with dispersion agree on the sign, and span 0.27 eV, or 33% of r²SCAN+rVV10's value. RPBE, without dispersion, has the opposite sign to r²SCAN+rVV10."}, "relaxed_poses_above_the_lowest_in_r²SCAN+rVV10_eV": "0.00, 0.00, 0.00, 0.00, 0.00, 0.00. These are the relaxations' own energies, before any search for a lower magnetic state.", "held_by": "no bond or hydrogen bond, going by distances", "shortest_distances_Å": {"its O to the face's Cu": 2.33}, "states": {"the surface alone": {"bonded_neighbours_Å": {"Cu50": "9 Cu at 2.50 to 2.52", "Cu61": "9 Cu at 2.50 to 2.52"}, "bader_charges_e": {"Cu50": -0.03, "Cu61": -0.03}, "work_function_eV": 4.93, "d_band_centres_from_the_fermi_level_eV": {"Cu50": -2.64, "Cu61": -2.64}, "dipole_e_Å": 0.0}, "the free molecule": {"bonded_neighbours_Å": {"O67": "C66 1.25", "O71": "H79 1.03, C69 1.32"}, "bader_charges_e": {"O67": -1.2, "O71": -1.2}, "homo_lumo_gap_eV": {"r²SCAN+rVV10": 4.08}}, "the bound molecule": {"bonded_neighbours_Å": {"Cu50": "9 Cu at 2.49 to 2.55", "Cu61": "9 Cu at 2.53 to 2.56", "O67": "C66 1.27", "O71": "H79 1.02, C69 1.32"}, "bader_charges_e": {"Cu50": 0.02, "Cu61": 0.12, "O67": -1.22, "O71": -1.21, "sum over the atoms from the gas": -0.06}, "work_function_eV": 3.75, "dipole_e_Å": 0.58}}, "vibrations": {"method": "r²SCAN+rVV10, harmonic, with imaginary wavenumbers written as negative", "moving_atoms": "C5H8O2", "zero_point_energy_less_the_reactants_eV": -0.01, "wavenumbers_per_cm": [3202, 3144, 3113, 3073, 3066, 3004, 2963, 2797, 1630, 1566, 1482, 1450, 1449, 1445, 1432, 1385, 1365, 1330, 1268, 1186, 1038, 1025, 1020, 1018, 1003, 950, 921, 798, 643, 625, 530, 509, 403, 376, 236, 180, 152, 117, 88, 78, 59, 44, 36, 25, 17]}, "positions_Å": "Cu50 -1.26 8.02 12.13; Cu61 -2.54 5.82 12.24; C65 -1.53 3.76 15.35; C66 -1.46 5.23 15.07; O67 -2.47 5.82 14.57; C68 -0.28 5.94 15.40; C69 -0.24 7.32 15.32; C70 0.94 8.14 15.66; O71 -1.29 8.01 14.91; H72 -0.61 3.26 15.03; H73 -2.39 3.32 14.84; H74 -1.64 3.61 16.43; H75 0.59 5.41 15.76; H76 0.69 8.88 16.42; H77 1.78 7.53 15.99; H78 1.25 8.70 14.76; H79 -2.00 7.31 14.70"}, "reactions": [{"sort": "scission of its O–H bond", "equation": "Hacac → acac* + H*, by O–H scission", "reacting_bonds": {"where_the_path's_search_began": "with the molecule's H brought to a Cu atom bonded to nine Cu, and its O to a Cu atom bonded to nine Cu", "bonds_to_break": ["O71–H79"], "pairs_that_the_search_drew_together": ["H79–Cu60", "O71–Cu59"]}, "outcome": "One saddle was found on the path. The product has a lower form, which a learned potential found and DFT relaxed, and the way to it wasn't calculated. The reaction energy is that form's.", "values": [{"quantity": "barrier, from the bound molecule to the highest saddle", "eV": {"r²SCAN+rVV10": 1.0, "optB88-vdW": 1.11, "rev-vdW-DF2": 1.08, "RPBE": 1.19}, "agreement": "The slab's 3 methods with dispersion span 0.11 eV, or 11% of r²SCAN+rVV10's value."}, {"quantity": "energy of the highest saddle, from the reactants apart", "eV": {"r²SCAN+rVV10": 0.19, "optB88-vdW": 0.42, "rev-vdW-DF2": 0.54, "RPBE": 1.79}, "agreement": "The slab's 3 methods with dispersion agree on the sign, and span 0.35 eV, or 184% of r²SCAN+rVV10's value. RPBE, without dispersion, has the same sign as r²SCAN+rVV10."}, {"quantity": "reaction energy with all the products on the surface, from the reactants apart", "eV": {"r²SCAN+rVV10": -1.01, "optB88-vdW": -0.54, "rev-vdW-DF2": -0.4, "RPBE": 1.01}, "agreement": "The slab's 3 methods with dispersion agree on the sign, and span 0.61 eV, or 60% of r²SCAN+rVV10's value. RPBE, without dispersion, has the opposite sign to r²SCAN+rVV10."}], "states": [{"state": "the path's start", "is": "a minimum", "energy_eV": -0.45, "lengths_Å": {"O71–H79": 0.97, "H79–Cu60": 3.27, "O71–Cu59": 2.6}, "bonded_neighbours_Å": {"Cu59": "9 Cu at 2.49 to 2.55", "Cu60": "9 Cu at 2.48 to 2.52", "O71": "H79 0.97, C69 1.34", "H79": "O71 0.97"}, "bader_charges_e": {"Cu59": 0.05, "Cu60": -0.05, "O71": -1.17, "H79": 0.59, "sum over the atoms from the gas": -0.07}, "work_function_eV": 3.56, "dipole_e_Å": 0.67, "other_bonds_since_the_reactants": "Cu63–O67 formed"}, {"state": "the saddle", "is": "a saddle", "energy_eV": 0.19, "lengths_Å": {"O71–H79": 1.39, "H79–Cu60": 1.88, "O71–Cu59": 2.27}, "imaginary_wavenumber_per_cm": 1167, "bonded_neighbours_Å": {"Cu59": "9 Cu at 2.52 to 2.57", "Cu60": "9 Cu at 2.48 to 2.56", "O71": "C69 1.29", "H79": "Cu55 1.83"}, "bader_charges_e": {"Cu59": 0.19, "Cu60": 0.0, "O71": -1.14, "H79": 0.11, "sum over the atoms from the gas": -0.53}, "work_function_eV": 4.09, "dipole_e_Å": 0.42, "other_bonds_since_the_reactants": "Cu55–H79 and Cu63–O67 formed"}, {"state": "the path's end", "is": "a minimum", "energy_eV": -0.9, "lengths_Å": {"O71–H79": 2.94, "H79–Cu60": 1.7, "O71–Cu59": 2.11}, "bonded_neighbours_Å": {"Cu59": "H79 1.77, O71 2.11, 9 Cu at 2.46 to 2.60", "Cu60": "H79 1.70, 9 Cu at 2.49 to 2.55", "O71": "C69 1.28, Cu63 2.09, Cu59 2.11", "H79": "Cu55 1.69, Cu60 1.70, Cu59 1.77"}, "bader_charges_e": {"Cu59": 0.26, "Cu60": 0.06, "O71": -1.23, "H79": -0.3, "sum over the atoms from the gas": -1.03}, "work_function_eV": 3.81, "dipole_e_Å": 0.55, "other_bonds_since_the_reactants": "Cu51–O67, Cu55–H79, Cu59–H79 and Cu63–O71 formed"}, {"state": "the settled product", "bonded_neighbours_Å": {"Cu59": "O71 2.04, 9 Cu at 2.48 to 2.59", "Cu60": "H79 1.73, 9 Cu at 2.50 to 2.54", "O71": "C69 1.28, Cu59 2.04, Cu63 2.16", "H79": "Cu56 1.73, Cu60 1.73, Cu55 1.74"}, "bader_charges_e": {"Cu59": 0.19, "Cu60": 0.07, "O71": -1.23, "H79": -0.31}, "work_function_eV": 3.77, "dipole_e_Å": 0.57}], "vibrations_at_its_top": {"method": "r²SCAN+rVV10, harmonic, with imaginary wavenumbers written as negative", "moving_atoms": "C5H8O2", "zero_point_energy_less_the_reactants_eV": -0.23, "wavenumbers_per_cm": [3180, 3135, 3129, 3069, 3065, 2964, 2949, 1563, 1520, 1469, 1461, 1451, 1434, 1388, 1373, 1364, 1271, 1206, 1038, 1028, 1020, 1015, 944, 930, 872, 803, 655, 649, 610, 538, 494, 405, 362, 268, 193, 189, 153, 129, 105, 95, 75, 55, 36, 31, -1171]}, "positions_Å": {"the saddle": "Cu55 5.01 1.48 12.15; Cu59 7.55 1.46 12.20; Cu60 6.25 3.63 12.13; Cu63 10.09 1.45 12.22; C65 11.23 2.60 15.47; C66 9.85 2.22 15.02; O67 9.74 1.30 14.15; C68 8.75 2.92 15.55; C69 7.41 2.75 15.19; C70 6.36 3.66 15.73; O71 7.01 1.82 14.38; H72 11.68 3.25 14.70; H73 11.85 1.70 15.51; H74 11.24 3.13 16.42; H75 8.96 3.69 16.28; H76 5.53 3.07 16.14; H77 6.74 4.35 16.47; H78 5.94 4.23 14.89; H79 6.12 2.25 13.40", "the settled product": "Cu51 12.61 1.46 12.20; Cu55 5.03 1.46 12.18; Cu56 3.78 3.66 12.17; Cu59 7.51 1.46 12.19; Cu60 6.28 3.66 12.17; Cu63 10.06 1.46 12.21; C65 12.57 2.51 15.64; C66 11.30 2.05 14.98; O67 11.44 1.43 13.87; C68 10.06 2.34 15.55; C69 8.81 2.06 14.98; C70 7.55 2.52 15.63; O71 8.68 1.43 13.87; H72 13.01 3.30 15.02; H73 13.29 1.69 15.65; H74 12.40 2.89 16.64; H75 10.06 2.87 16.49; H76 7.71 2.90 16.64; H77 7.12 3.31 15.01; H78 6.83 1.70 15.64; H79 5.02 2.93 13.11"}}, {"sort": "scission of one of its C–H bonds", "equation": "Hacac → C₅H₇O₂* + H*, by C–H scission", "reacting_bonds": {"where_the_path's_search_began": "at a C bonded to one C and three H, with the molecule's H brought to a Cu atom bonded to nine Cu, and its C to a Cu atom bonded to nine Cu", "bonds_to_break": ["C65–H72"], "pairs_that_the_search_drew_together": ["H72–Cu60", "C65–Cu59"]}, "outcome": "One saddle was found on the path.", "values": [{"quantity": "barrier, from the bound molecule to the highest saddle", "eV": {"r²SCAN+rVV10": 0.88, "optB88-vdW": 1.21, "rev-vdW-DF2": 1.07, "RPBE": 1.58}, "agreement": "The slab's 3 methods with dispersion span 0.33 eV, or 37% of r²SCAN+rVV10's value."}, {"quantity": "energy of the highest saddle, from the reactants apart", "eV": {"r²SCAN+rVV10": 0.07, "optB88-vdW": 0.52, "rev-vdW-DF2": 0.54, "RPBE": 2.17}, "agreement": "The slab's 3 methods with dispersion agree on the sign, and span 0.47 eV, about a value near zero. RPBE, without dispersion, has the same sign as r²SCAN+rVV10."}, {"quantity": "reaction energy with all the products on the surface, from the reactants apart", "eV": {"r²SCAN+rVV10": -0.78, "optB88-vdW": -0.24, "rev-vdW-DF2": -0.2, "RPBE": 1.45}, "agreement": "The slab's 3 methods with dispersion agree on the sign, and span 0.58 eV, or 74% of r²SCAN+rVV10's value. RPBE, without dispersion, has the opposite sign to r²SCAN+rVV10."}], "states": [{"state": "the saddle", "is": "a saddle", "energy_eV": 0.07, "lengths_Å": {"C65–H72": 1.58, "H72–Cu60": 3.22, "C65–Cu59": 2.32}, "imaginary_wavenumber_per_cm": 1070, "bonded_neighbours_Å": {"Cu59": "H72 1.64, C65 2.32, 9 Cu at 2.50 to 2.60", "Cu60": "9 Cu at 2.46 to 2.56", "C65": "H74 1.08, H73 1.09, C66 1.43, Cu59 2.32", "H72": "Cu59 1.64"}, "bader_charges_e": {"Cu59": 0.13, "Cu60": -0.04, "C65": -0.14, "H72": -0.1, "sum over the atoms from the gas": -0.48}, "work_function_eV": 3.93, "dipole_e_Å": 0.49, "other_bonds_since_the_reactants": "Cu54–O67 and Cu55–C68 formed"}, {"state": "the path's end", "is": "a minimum", "energy_eV": -0.78, "lengths_Å": {"C65–H72": 3.12, "H72–Cu60": 4.02, "C65–Cu59": 2.09}, "bonded_neighbours_Å": {"Cu59": "C65 2.09, 9 Cu at 2.51 to 2.63", "Cu60": "9 Cu at 2.46 to 2.55", "C65": "H74 1.09, H73 1.09, C66 1.41, Cu59 2.09", "H72": "Cu52 1.69, Cu64 1.75, Cu63 1.75"}, "bader_charges_e": {"Cu59": 0.12, "Cu60": -0.03, "C65": -0.18, "H72": -0.31, "sum over the atoms from the gas": -0.79}, "work_function_eV": 4.13, "dipole_e_Å": 0.4, "other_bonds_since_the_reactants": "Cu52–H72, Cu54–O67, Cu55–C68, Cu63–H72 and Cu64–H72 formed"}]}], "rates": {"about": "Rates are by transition-state theory, from each named method's energies on r²SCAN+rVV10's structures, with a value for each temperature. The spread is the range of the methods' logarithms. rev-vdW-DF2 and optB88-vdW are close kin, so their agreement shows little. Gases are ideal, with their translation, rigid rotation, symmetry number and spin. Calculated vibrations are r²SCAN+rVV10's harmonic ones, of the whole molecule and of the surface's light atoms that it engages. A small imaginary one counts as real, and any under 50 cm⁻¹ is raised to that. Every site is taken to cover 0.2 nm², to match the calculated one, to ignore its neighbours and to trap each molecule that strikes it while it's empty. Desorption follows from that by detailed balance. “At once” marks a constant over kT/h, about 10¹³ s⁻¹, where this theory fails and no spread is given. A reaction's rate is how fast an unreacted site is converted for good, if that were its only reaction. A product can fall back until its by-product leaves, or until a further step uses it up, which is assumed to take a second. Only the time that a site spends unreacted is counted, so a rate can exceed that step's. An H atom that splits off an arriving molecule on a metal is assumed not to return. The rate includes the wait for a molecule, so it can't exceed the collisions, and methods that all reach that limit may still differ on the barrier. Tunnelling, other conformers and a weakly bound molecule's free gliding are left out, so the spread isn't the whole error. These are single steps on an ideal face, and not rates of growth.", "celsius": [150, 250, 350, 450], "gas_pressure_Pa": 10, "log10_collisions_with_a_site_per_second": [4.4, 4.4, 4.3, 4.3], "the_whole_molecule": {"vibrations": "calculated", "entropy_of_adsorption_J_per_mol_K_at_250_C_and_1_bar": -159, "desorption": {"log10_prefactor_per_second_at_250_C": 16.5, "arrhenius_activation_energy_eV_at_250_C": {"r²SCAN+rVV10": 0.72, "rev-vdW-DF2": 0.45, "optB88-vdW": 0.6}, "log10_rate_constant_per_second": {"r²SCAN+rVV10": [7.9, 9.5, 10.6, 11.4], "rev-vdW-DF2": [11.1, 12.2, 12.8, "at once"], "optB88-vdW": [9.3, 10.7, 11.6, 12.2], "spread": [3.2, 2.7, 2.2, null]}}, "log10_share_of_sites_taken_if_it_did_not_react": {"r²SCAN+rVV10": [-3.5, -5.2, -6.3, -7.1], "rev-vdW-DF2": [-6.7, -7.8, -8.5, -9.0], "optB88-vdW": [-4.9, -6.3, -7.3, -7.9], "spread": [3.2, 2.6, 2.2, 1.9]}}, "reactions": [{"equation": "Hacac → acac* + H*, by O–H scission", "note": "By r²SCAN+rVV10 at 250 °C its H could return within a second, so its rate holds only if that H is carried off.", "vibrations": "calculated", "over_its_transition_state_from_the_bound_molecule": {"log10_prefactor_per_second_at_250_C": 12.7, "arrhenius_activation_energy_eV_at_250_C": {"r²SCAN+rVV10": 0.82, "rev-vdW-DF2": 0.9, "optB88-vdW": 0.93}, "log10_rate_constant_per_second": {"r²SCAN+rVV10": [2.9, 4.8, 6.1, 7.0], "rev-vdW-DF2": [2.0, 4.0, 5.4, 6.5], "optB88-vdW": [1.7, 3.8, 5.2, 6.3], "spread": [1.2, 1.0, 0.9, 0.7]}}, "log10_reverse_rate_constant_per_second": {"r²SCAN+rVV10": [0.0, 2.6, 4.4, 5.7], "rev-vdW-DF2": [3.1, 5.1, 6.5, 7.5], "optB88-vdW": [2.9, 5.0, 6.4, 7.4], "spread": [3.1, 2.5, 2.1, 1.8]}, "log10_chance_that_a_colliding_molecule_reacts_before_it_leaves": {"r²SCAN+rVV10": [-4.9, -4.7, -4.6, -4.4], "rev-vdW-DF2": [-9.1, -8.1, -7.4, -6.8], "optB88-vdW": [-7.6, -6.9, -6.4, -6.0], "spread": [4.2, 3.4, 2.8, 2.4]}, "log10_rate_per_site_per_second_if_it_were_the_only_reaction": {"r²SCAN+rVV10": [-0.5, -0.4, -0.2, -0.1], "rev-vdW-DF2": [-4.7, -3.8, -3.1, -2.5], "optB88-vdW": [-3.2, -2.6, -2.1, -1.7], "spread": [4.2, 3.4, 2.9, 2.4]}}, {"equation": "Hacac → C₅H₇O₂* + H*, by C–H scission", "note": "By r²SCAN+rVV10 at 150 °C its H could return within a second, so its rate holds only if that H is carried off.", "vibrations": "calculated", "over_its_transition_state_from_the_bound_molecule": {"log10_prefactor_per_second_at_250_C": 11.2, "log10_rate_constant_per_second": {"r²SCAN+rVV10": [2.7, 4.3, 5.4, 6.2], "rev-vdW-DF2": [0.4, 2.4, 3.9, 4.9], "optB88-vdW": [-1.3, 1.1, 2.7, 3.9], "spread": [4.0, 3.2, 2.7, 2.3]}}, "log10_rate_per_site_per_second_if_it_were_the_only_reaction": {"r²SCAN+rVV10": [-0.8, -0.9, -0.9, -0.9], "rev-vdW-DF2": [-6.3, -5.4, -4.7, -4.1], "optB88-vdW": [-6.2, -5.2, -4.6, -4.0], "spread": [5.5, 4.5, 3.8, 3.2]}}]}, "run_times": ["placing of the adsorbate's starts, by geometry alone: 2 s on 4 vCPUs (AMD EPYC).", "relaxations with a learned potential, and not DFT, 2 runs (79 atoms): 4 to 46 s each on one shared H100.", "anneals by molecular dynamics, and relaxations with a learned potential, and not DFT, 3 runs (79 atoms): 42 to 56 s each on one shared H100.", "search for poses with the learned potential PET-MAD-S 1.6.0 and D3 (79 atoms): 1,186 s on 16 vCPUs (AMD EPYC).", "r²SCAN+rVV10 relaxation, with the learned potential PET-MAD choosing the steps, 9 runs (64 to 79 atoms): 85 to 575 s each on 16 vCPUs (AMD EPYC).", "r²SCAN+rVV10 single point, with a search for lower electronic states, 10 runs (64 to 79 atoms): 586 to 1,158 s each on 16 vCPUs (AMD EPYC, Intel Xeon).", "r²SCAN+rVV10 relaxation of a molecule in the DFT code, with the learned potential PET-MAD choosing the steps (15 atoms): 41 s on 8 vCPUs (AMD EPYC).", "r²SCAN+rVV10 single point of a molecule in the DFT code, with a search for lower electronic states (15 atoms): 29 s on 8 vCPUs (AMD EPYC).", "search for the step's paths with the learned potential PET-MAD and D3(BJ) (79 atoms): 3,557 s on 32 vCPUs (AMD EPYC).", "search for the step's paths with the learned potential PET-MAD and D3(BJ) (79 atoms): 2,831 s on 16 vCPUs (AMD EPYC).", "r²SCAN+rVV10 search for saddles and their ends in the DFT code, with the learned potential PET-MAD choosing the steps, 2 runs (79 atoms): 2,230 to 3,431 s each on 16 vCPUs (AMD EPYC, Intel Xeon).", "rev-vdW-DF2 single point of a molecule in the DFT code, with a search for lower electronic states (15 atoms): 19 s on 8 vCPUs (AMD EPYC).", "optB88-vdW single point of a molecule in the DFT code, with a search for lower electronic states (15 atoms): 19 s on 8 vCPUs (AMD EPYC).", "RPBE single point of a molecule in the DFT code, with a search for lower electronic states (15 atoms): 12 s on 8 vCPUs (AMD EPYC).", "rev-vdW-DF2 single point, with a search for lower electronic states, 3 runs (64 to 79 atoms): 259 to 468 s each on 16 vCPUs (AMD EPYC).", "optB88-vdW single point, with a search for lower electronic states, 3 runs (64 to 79 atoms): 250 to 519 s each on 16 vCPUs (AMD EPYC).", "RPBE single point, with a search for lower electronic states, 3 runs (64 to 79 atoms): 344 to 418 s each on 16 vCPUs (AMD EPYC, Intel Xeon).", "rev-vdW-DF2 single points on 3 structures in the DFT code, with a search for lower electronic states, 2 runs (79 atoms): 1,416 to 1,488 s each on 16 vCPUs (AMD EPYC).", "optB88-vdW single points on 3 structures in the DFT code, with a search for lower electronic states, 2 runs (79 atoms): 1,247 to 1,742 s each on 16 vCPUs (AMD EPYC).", "RPBE single points on 3 structures in the DFT code, with a search for lower electronic states, 2 runs (79 atoms): 1,526 to 1,726 s each on 16 vCPUs (AMD EPYC).", "r²SCAN+rVV10 force constants by finite differences in the DFT code, 10 runs (79 atoms): 2,601 to 5,673 s each on 16 vCPUs (AMD EPYC, Intel Xeon).", "r²SCAN+rVV10 force constants by finite differences in the DFT code (15 atoms): 761 s on 8 vCPUs (Intel Xeon)."]}